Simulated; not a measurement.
{"material": "amorphous SiO₂/largely crystalline HfO₂ with an oxide layer of 50% Ag and 50% Y, at 10.9×10¹⁴ cations/cm²", "family": "thinner and thicker dipole layers between amorphous silica and largely crystalline hafnia", "design": {"dopant": "Ag", "codopant": "Y", "share": 50, "cations": 12}, "added_cations_1e14_per_cm2": {"Ag": 5.44, "Y": 5.44}, "method": "Learned potentials made this structure. NEP89 quenched the two films, and PET-MAD relaxed them, and then, with every mass set to 25 u, melted the middle of the stack at 5000 K, held it at 3200 K for 4.5 ps, cooled it to 1400 K in 9 ps and then to 100 K, and relaxed it. r²SCAN at 500 eV (PAW, Γ point, dipole correction) then relaxed it for up to 12 steps, towards 0.12 eV/Å. Atoms tagged 0 stayed where the potentials put them, and those tagged 2 moved as one body. The undoped stacks' and crystalline oxides' values were calculated beforehand in the DFT code, with the same PAW files. A threshold shift is the vacuum step of a blank, which is the same stack with a layer of HfO₂, less this stack's. The blank's layer has as many cations as this one. What HSE06 adds to the blank is taken from a blank with eight. No cell was tested for whether bonds still join the silica to the hafnia.", "check_against_measurements": "At this dose the method failed its check. With La, Al and Y, mean shifts from the blank were 0.37 V off, where predicting no shift gives 0.29, though the three came out in the measured order. From the stack with no layer, which wasn't the check's zero, they were 0.20 V off. The measured values were interpolated or scaled from other doses, and the other elements and quantities are unchecked at this one. No measured shift was compared for Ag. Measured with Y alone, in other stacks: −0.14 V for 0.1 nm of its oxide, and −0.22 V for 0.7 nm (Zheng et al., IEEE Transactions on Electron Devices, 2022).", "limits": "There is no silicon channel, gate metal or fixed charge, and the layer was put at the interface by hand. The potentials have no explicit long-range electrostatics. PET-MAD's energies favour large dipoles more than r²SCAN's do, so it probably exaggerates differences between layers. The slab's free faces can set its gap. The melt's height is fixed by an assumed volume for each oxide, which the added thickness mostly repeats.", "note": "This is one small glass. Its step scatters from glass to glass by 0.6 to 1.2 V, depending on the layer, so only the mean of many is a prediction. A state's shares are as the DFT code divides it among the atoms, and another division would give other shares.", "zero_of_the_shifts": "The blank only adds HfO₂ to HfO₂, which should shift nothing, yet its vacuum step lies 0.41 ± 0.05 V from that of the stack with no layer, for an unknown cause. So the zero of these shifts is unsure by about that much, and those from the blank were mostly more negative than the measured ones.", "threshold_shift_of_all_cells_V": {"mean": -1.019, "standard_error": 0.088, "cells": 117, "mean_from_the_stack_with_no_layer": -0.579}, "r2SCAN": {"vacuum_step_hafnia_less_silica_eV": 0.491, "slab_gap_eV": 2.123, "highest_filled_state_shares": {"O": 0.49, "Si": 0.0, "Hf": 0.01, "Y": 0.02, "Ag": 0.49}, "lowest_empty_state_shares": {"O": 0.46, "Si": 0.04, "Hf": 0.03, "Y": 0.05, "Ag": 0.43}, "threshold_shift_V": -2.429, "largest_force_left_eV_per_angstrom": 0.281, "dopants": {"Ag": {"effective_coordination_number": 3.68, "oxygen_bond_angstrom": 2.366, "share_of_its_oxygens_on_Si": 0.48, "share_of_its_oxygens_on_Hf": 0.61}, "Y": {"effective_coordination_number": 5.06, "oxygen_bond_angstrom": 2.246, "share_of_its_oxygens_on_Si": 0.3, "share_of_its_oxygens_on_Hf": 0.81}}, "Si_O_Si_bridges": 42, "oxygens_on_one_Si": 12, "O_O_bonds": 0}, "structure_from_the_learned_potentials": {"cell_angstrom": [10.5, 10.5, 30.0], "elements": "O O Si O O O O Si O O O Si O O O Si O Si Si O O O O O O O Si O Si Si O O O Si O O Si O Si O Si O O O O Si O O Si O Si O O O O Si O O Si O O Si Si O O Si Si O Si Si O O O Hf O Hf O Hf Hf Hf Hf Hf O O O O O Hf O O O O O O O Hf O Hf O Hf O Hf O O Hf O Hf O Hf O O O Hf O O O O Hf O O O O O Hf O Hf Hf O O O Hf O Hf O O O O Hf O Hf O O O O Y Y Y Y O Y Ag O O O Y Ag O O O Ag O Ag Ag O Ag O O O", "tags": "011101100111100111110100110110010101000001100110000011000111101100001101111222121222221211121211222122211122121111222122121211211211111122222121111111111111111111111111", "positions_angstrom": [[8.967, 6.445, 8.391], [0.872, 8.736, 12.395], [0.004, 3.666, 11.255], [4.647, 6.772, 10.006], [9.405, 0.626, 8.277], [6.655, 5.806, 14.862], [9.537, 4.825, 10.576], [9.169, 3.607, 6.522], [5.308, 5.463, 5.563], [5.784, 6.474, 12.18], [8.668, 10.445, 10.744], [7.222, 7.197, 12.05], [3.898, 8.209, 12.135], [7.286, 8.563, 8.154], [1.901, 3.538, 7.804], [1.099, 10.304, 11.991], [9.492, 2.39, 11.271], [2.045, 4.292, 9.196], [9.805, 10.285, 9.619], [3.081, 9.398, 9.958], [4.008, 9.13, 7.643], [3.631, 4.62, 9.307], [6.119, 5.39, 7.996], [0.86, 5.498, 9.064], [5.219, 10.368, 11.416], [8.376, 3.882, 14.519], [3.455, 10.267, 8.639], [7.292, 7.826, 16.6], [3.778, 9.621, 11.427], [6.698, 5.622, 6.444], [3.082, 10.198, 5.481], [0.686, 0.111, 10.419], [2.336, 0.606, 7.815], [8.214, 1.358, 11.423], [7.866, 4.524, 6.097], [0.439, 0.647, 13.167], [9.377, 0.523, 6.65], [7.292, 7.122, 6.088], [1.704, 3.716, 6.201], [3.676, 7.601, 5.348], [1.979, 0.696, 6.22], [2.714, 0.089, 12.171], [7.231, 8.534, 12.915], [3.804, 6.419, 7.528], [4.608, 0.813, 9.162], [5.073, 2.905, 12.899], [6.92, 1.714, 10.478], [8.884, 2.026, 6.197], [8.414, 7.812, 9.065], [9.402, 3.874, 8.107], [4.685, 5.792, 8.719], [0.396, 0.261, 6.072], [1.366, 3.404, 10.377], [3.819, 3.555, 13.64], [2.661, 4.949, 5.638], [9.754, 5.168, 9.012], [0.123, 4.007, 5.839], [0.441, 4.027, 12.754], [7.339, 4.861, 13.732], [3.118, 5.754, 12.205], [7.779, 7.44, 10.522], [7.172, 8.71, 6.52], [7.043, 6.263, 16.392], [4.656, 2.492, 11.346], [8.358, 9.813, 6.151], [4.127, 9.036, 6.027], [3.829, 6.07, 5.945], [2.122, 2.226, 5.644], [4.279, 6.676, 11.639], [5.362, 1.279, 10.545], [5.762, 9.239, 5.854], [9.779, 8.7, 9.216], [8.431, 3.22, 18.626], [6.54, 1.703, 18.859], [8.381, 5.414, 16.81], [3.692, 9.367, 23.118], [0.19, 5.486, 24.597], [1.939, 1.531, 24.221], [2.378, 4.804, 14.192], [7.187, 4.123, 23.128], [3.907, 6.733, 17.359], [1.94, 6.783, 24.226], [8.93, 5.534, 22.646], [7.192, 7.931, 24.652], [8.928, 0.283, 22.634], [0.19, 7.929, 24.648], [1.165, 6.639, 19.344], [0.19, 4.12, 23.123], [9.744, 2.14, 16.227], [8.299, 10.242, 15.323], [5.513, 6.928, 20.106], [5.443, 8.253, 22.837], [7.98, 0.271, 18.33], [1.939, 5.532, 22.642], [4.946, 9.82, 15.686], [8.88, 10.319, 20.304], [7.187, 2.678, 24.65], [7.189, 9.369, 23.118], [8.936, 3.007, 22.834], [3.807, 10.219, 17.2], [8.939, 8.253, 22.834], [0.189, 9.368, 23.119], [7.184, 0.236, 24.592], [4.49, 8.468, 18.217], [8.497, 9.321, 17.024], [3.613, 9.48, 20.975], [8.935, 1.532, 24.22], [5.438, 3.006, 22.836], [0.868, 8.375, 18.372], [5.441, 5.535, 22.644], [6.498, 2.536, 16.837], [7.586, 1.55, 20.561], [8.273, 3.352, 16.674], [2.089, 0.048, 15.902], [3.691, 0.233, 24.591], [1.941, 3.004, 22.831], [0.19, 2.676, 24.643], [8.965, 3.087, 20.505], [5.437, 0.284, 22.632], [3.69, 7.928, 24.648], [7.27, 4.289, 21.017], [1.94, 8.254, 22.834], [1.292, 6.539, 14.438], [5.441, 6.782, 24.23], [3.458, 5.343, 15.835], [1.907, 4.796, 19.963], [5.438, 1.529, 24.221], [0.222, 9.496, 20.97], [10.357, 8.597, 16.531], [0.182, 0.236, 24.59], [5.273, 8.927, 20.102], [1.408, 3.321, 15.161], [5.434, 5.028, 20.467], [7.164, 9.333, 20.895], [1.684, 3.312, 18.716], [0.152, 4.191, 20.946], [7.186, 5.486, 24.608], [8.938, 6.784, 24.23], [3.686, 2.676, 24.65], [3.69, 4.12, 23.125], [1.937, 0.281, 22.638], [10.198, 1.456, 20.195], [3.69, 5.486, 24.6], [5.48, 3.425, 19.143], [1.378, 2.006, 16.975], [9.989, 2.37, 14.031], [6.477, 10.287, 14.153], [1.401, 8.712, 14.986], [5.398, 1.578, 13.725], [1.752, 0.517, 20.516], [9.302, 9.227, 13.49], [3.603, 4.324, 21.024], [8.022, 1.209, 12.988], [1.884, 10.109, 18.54], [4.52, 3.69, 17.195], [3.249, 1.223, 14.429], [3.603, 1.768, 17.189], [5.173, 0.266, 18.889], [6.341, 3.936, 12.874], [9.982, 6.853, 20.995], [9.45, 8.804, 18.879], [10.282, 6.543, 12.779], [1.363, 7.361, 10.562], [3.547, 5.373, 18.669], [10.149, 6.011, 15.707], [2.329, 7.913, 16.854], [5.768, 5.782, 17.246], [8.113, 5.944, 12.722]]}, "structure_after_r2SCAN": {"cell_angstrom": [10.5, 10.5, 30.0], "elements": "O O Si O O O O Si O O O Si O O O Si O Si Si O O O O O O O Si O Si Si O O O Si O O Si O Si O Si O O O O Si O O Si O Si O O O O Si O O Si O O Si Si O O Si Si O Si Si O O O Hf O Hf O Hf Hf Hf Hf Hf O O O O O Hf O O O O O O O Hf O Hf O Hf O Hf O O Hf O Hf O Hf O O O Hf O O O O Hf O O O O O Hf O Hf Hf O O O Hf O Hf O O O O Hf O Hf O O O O Y Y Y Y O Y Ag O O O Y Ag O O O Ag O Ag Ag O Ag O O O", "tags": "011101100111100111110100110110010101000001100110000011000111101100001101111222121222221211121211222122211122121111222122121211211211111122222121111111111111111111111111", "positions_angstrom": [[8.967, 6.445, 8.391], [0.654, 8.847, 12.579], [-0.032, 3.676, 11.237], [4.633, 6.834, 9.945], [9.405, 0.626, 8.277], [6.339, 5.588, 14.817], [9.52, 4.853, 10.577], [9.169, 3.607, 6.522], [5.308, 5.463, 5.563], [5.685, 6.425, 12.11], [8.608, 10.494, 10.714], [7.1, 7.207, 11.992], [3.874, 8.21, 12.12], [7.286, 8.563, 8.154], [1.901, 3.538, 7.804], [1.018, 10.338, 12.018], [9.403, 2.448, 11.228], [2.029, 4.307, 9.2], [9.772, 10.289, 9.628], [3.057, 9.418, 9.947], [4.008, 9.13, 7.643], [3.629, 4.628, 9.307], [6.119, 5.39, 7.996], [0.86, 5.498, 9.064], [5.146, 10.398, 11.452], [8.216, 3.867, 14.382], [3.455, 10.267, 8.639], [6.997, 7.688, 16.364], [3.712, 9.622, 11.417], [6.698, 5.622, 6.444], [3.082, 10.198, 5.481], [0.648, 0.088, 10.43], [2.336, 0.606, 7.815], [8.152, 1.392, 11.411], [7.866, 4.524, 6.097], [0.402, 0.86, 13.044], [9.377, 0.523, 6.65], [7.292, 7.122, 6.088], [1.704, 3.716, 6.201], [3.676, 7.601, 5.348], [1.979, 0.696, 6.22], [2.637, 0.031, 12.188], [7.069, 8.542, 12.84], [3.804, 6.419, 7.528], [4.608, 0.813, 9.162], [4.894, 2.935, 12.818], [6.838, 1.763, 10.503], [8.884, 2.026, 6.197], [8.414, 7.812, 9.065], [9.402, 3.874, 8.107], [4.685, 5.792, 8.719], [0.396, 0.261, 6.072], [1.337, 3.406, 10.375], [3.676, 3.655, 13.563], [2.661, 4.949, 5.638], [9.754, 5.168, 9.012], [0.123, 4.007, 5.839], [0.4, 4.041, 12.742], [7.126, 4.807, 13.639], [2.988, 5.791, 12.02], [7.738, 7.418, 10.499], [7.172, 8.71, 6.52], [6.77, 6.113, 16.321], [4.486, 2.483, 11.282], [8.358, 9.813, 6.151], [4.127, 9.036, 6.027], [3.829, 6.07, 5.945], [2.122, 2.226, 5.644], [4.21, 6.704, 11.549], [5.295, 1.294, 10.556], [5.762, 9.239, 5.854], [9.745, 8.712, 9.234], [8.046, 3.083, 18.42], [6.149, 1.614, 18.605], [8.128, 5.306, 16.738], [3.248, 9.242, 22.839], [-0.254, 5.361, 24.319], [1.495, 1.405, 23.942], [2.156, 4.782, 14.177], [6.743, 3.998, 22.849], [3.654, 6.678, 17.36], [1.496, 6.658, 23.947], [8.486, 5.408, 22.368], [6.748, 7.806, 24.374], [8.484, 0.157, 22.356], [-0.254, 7.803, 24.37], [0.7, 6.483, 19.038], [-0.255, 3.995, 22.844], [9.521, 2.111, 16.123], [8.014, 10.144, 15.253], [4.948, 6.819, 19.851], [4.998, 8.127, 22.558], [7.656, 0.149, 18.159], [1.494, 5.407, 22.364], [4.66, 9.873, 15.532], [8.436, 10.231, 20.105], [6.743, 2.553, 24.372], [6.745, 9.244, 22.839], [8.492, 2.881, 22.556], [3.495, 10.114, 17.06], [8.495, 8.127, 22.555], [-0.256, 9.243, 22.841], [6.74, 0.111, 24.314], [4.444, 8.445, 17.965], [8.176, 9.15, 16.917], [3.146, 9.334, 20.692], [8.491, 1.407, 23.942], [4.994, 2.881, 22.558], [0.451, 8.46, 18.641], [4.997, 5.41, 22.366], [6.205, 2.437, 16.575], [7.128, 1.444, 20.336], [7.982, 3.265, 16.486], [1.808, 0.043, 15.736], [3.247, 0.108, 24.312], [1.497, 2.878, 22.553], [-0.254, 2.551, 24.365], [8.516, 2.987, 20.3], [4.993, 0.158, 22.354], [3.246, 7.802, 24.37], [6.834, 4.21, 20.744], [1.496, 8.128, 22.555], [1.088, 6.497, 14.533], [4.997, 6.657, 23.952], [3.264, 5.426, 15.734], [1.5, 4.665, 19.837], [4.993, 1.404, 23.942], [-0.052, 9.415, 20.539], [10.104, 8.619, 16.659], [-0.263, 0.11, 24.312], [4.869, 8.854, 19.931], [1.253, 3.361, 15.232], [4.986, 4.901, 20.19], [6.756, 9.203, 20.682], [1.354, 2.899, 18.916], [-0.33, 4.145, 20.703], [6.742, 5.361, 24.33], [8.494, 6.658, 23.951], [3.242, 2.55, 24.372], [3.246, 3.994, 22.846], [1.492, 0.155, 22.359], [9.738, 1.369, 20.099], [3.245, 5.36, 24.321], [5.088, 3.305, 18.876], [1.102, 1.821, 16.975], [9.872, 2.411, 13.987], [6.221, 10.281, 14.05], [1.116, 8.66, 15.079], [5.234, 1.644, 13.678], [1.375, 0.806, 20.282], [9.137, 9.317, 13.502], [3.198, 4.161, 20.793], [7.942, 1.213, 12.97], [1.447, 10.29, 18.366], [4.251, 3.612, 16.875], [3.04, 1.29, 14.355], [3.331, 1.708, 17.031], [4.773, 0.22, 18.766], [6.196, 3.91, 12.694], [8.86, 6.588, 20.378], [8.893, 8.496, 18.854], [9.814, 6.386, 13.529], [1.164, 7.033, 11.332], [3.094, 5.188, 18.486], [10.355, 5.982, 16.655], [2.177, 8.036, 16.936], [5.513, 5.67, 17.232], [7.94, 5.951, 12.73]]}, "run_times": ["melt and quench of 2 cells with the learned potential PET-MAD, 64 runs (168 atoms): 2,908 to 5,626 s each on 4 vCPUs (AMD EPYC, Intel Xeon).", "r²SCAN relaxation, 120 runs (168 atoms): 112 to 866 s each on 16 vCPUs (AMD EPYC, Intel Xeon).", "HSE06 single point, 4 runs (168 atoms): 666 to 1,757 s each on 16 vCPUs (AMD EPYC, Intel Xeon)."]}